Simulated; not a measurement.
{"formula": "MnAlTeO6", "space_group": "C2/c", "property": "refractive index and optical absorption", "method": {"name": "r²SCAN+U by independent particles, moved to HSE06's gap, without excitons, local fields, phonons or spin–orbit coupling", "program": "dft", "known_error": "We have no test on magnets, and in our tests on 54 other crystals with direct gaps over 1.2 eV, it missed the refractive index measured below the gap by 3% on average."}, "notes": ["The onsets share the error of HSE06's gap. In our tests on 44 magnetic insulators of 3d metals, HSE06 missed the measured gap, mostly an edge of absorption, by 0.7 eV on average, and was usually too wide.", "Coordinates of k are in the reciprocal axes of the conventional cell.", "The remaining notes are on the crystal's structure and ground state.", "In our tests on oxides, the gap in r²SCAN with a U missed measured ones by 0.5 eV on average, and was about as often too wide as too narrow.", "r²SCAN+U can choose the wrong magnetic order, or give one to a crystal that really has none.", "With a U, an order of the d orbitals can distort a crystal far more than it really does."], "caution": "Some of these results are doubtful; see the notes after them.", "structure": {"cell": {"a": 4.894, "b": 8.628, "c": 8.784, "beta": 91}, "sites": [["Mn", "4a", 0, 0, 0], ["Al", "4e", 0, 0.3187, 0.25], ["Te", "4e", 0, 0.6523, 0.25], ["O", "8f", 0.1567, 0.4852, 0.3679], ["O", "8f", 0.1704, 0.1581, 0.3714], ["O", "8f", 0.1854, 0.1921, 0.8629]], "relaxed_in": "r²SCAN+U (U = 1.7 eV on Mn)", "starting_structure": "a calculated one from the Alexandria database"}, "values": {"refractive_index_at_long_wavelengths": 2.11, "electronic_permittivity": 4.45, "refractive_index_at_589_nm": 2.27, "refractive_index_at_589_nm_by_polarisation": {"at 24° from a": 2.24, "along b": 2.25, "at 23° from c": 2.33}, "birefringence_at_long_wavelengths": 0.036, "birefringence_at_589_nm": 0.092, "abbe_number": null, "onset_of_direct_absorption_at_1_per_μm_eV": 2.45, "onset_above_band_gap_eV": 0.12, "onset_of_direct_absorption_at_10_per_μm_eV": 2.81, "direct_absorption_at_589_nm_per_μm": 0, "efficiency_of_an_ideal_solar_cell_0.5_μm_thick_by_direct_absorption_percent": 12.5}, "ground_state": {"method": "r²SCAN+U", "program": "dft", "energy_above_hull_meV_per_atom": 81, "magnetic_order": "ferromagnetic"}, "notes_on_the_results": {"notes": ["Every transition is moved up by 1.42 eV, which makes the least direct gap 2.41 eV, as in HSE06. The band gap in HSE06 is 2.33 eV, and without phonons nothing is absorbed between the two.", "The transition across r²SCAN+U's least direct gap, at the zone-boundary point k = (0, 1, 0), is forbidden or nearly so: its Kane energy 2|p|²/m is under 0.01 eV. The first transition at that point whose mean Kane energy is 1 eV or more lies 2.90 eV higher.", "Some polarisation reaches 1 per μm at 2.43 eV, and at 2.65 eV all of them do, a spread of 0.22 eV. The first polarisation lies along b and the last at 31° from a, 90° apart.", "Up to 9 eV, the mean ε₂, smoothed, has peaks of 3.8 at 3.0 eV, 2.9 at 6.2 eV and 2.7 at 8.0 eV.", "The mean index rises by 0.2572 from 656 to 486 nm, for an Abbe number of 5.0, which doesn't count, since the crystal absorbs at or near those wavelengths.", "Sunlight (AM1.5G) offers 8.5 mA/cm² above the band gap of 2.33 eV, of which a film 500 nm thick on a mirror, with no reflection at its front, absorbs 6.7 by direct transitions. With only the radiative loss of a perfect absorber with that gap, a film's efficiency would be 12.5%. That is as uncertain as the absorption near the edge.", "The shift exceeds the gap that it corrects, so the strength of the absorption near the edge is uncertain. Where that absorption is strong, the index is uncertain too, even at long wavelengths. In a magnet one shift for all transitions is crude, and those within an ion's own shell, which colour many such crystals, are missing. If p, d or f levels of Te form a band edge, spin–orbit coupling mixes them, which can brighten a weak or forbidden transition, though not one that parity forbids, and can shrink the spread between polarisations.", "The remaining notes are on the crystal's structure and ground state.", "The crystal's relaxation began in space group P-31c with 18 atoms in the primitive cell, and didn't keep that symmetry."]}, "run_times": {"this_property": ["HSE06 single point with band energies (18 atoms, 48 k-points, bands at 5 k-points, spin-polarised): 51 s on 16 vCPUs (AMD EPYC).", "r²SCAN+U single point with independent-particle optics, 2 runs (18 atoms, 256 k-points, spin-polarised): 38 s (1 k-point for the optics, 33 empty bands) and 15 min (55 empty bands) on 16 vCPUs (AMD EPYC).", "Together these used 4.5 vCPU-hours."]}}